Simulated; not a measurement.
{"formula": "NbRu5Ga4", "space_group": "P4/mmm", "property": "electric field gradients and quadrupole couplings", "method": {"name": "r²SCAN", "program": "dft", "known_error": "In our tests on 74 crystals, none a known magnet or with a U, 83 quadrupole couplings lay typically 10% from the measured ones, but small ones can be far off, and in four salts with nearly degenerate d orbitals Fe's Mössbauer splittings were mostly 1.6 to 3 times too large."}, "notes": ["The gradients are those of the magnetic state, whose order, uneven filling of the orbitals or slight distortion can give a site a gradient or an asymmetry that the structure's symmetry forbids. An NQR line leaves out the hyperfine field of that order, which would split it."], "caution": "Some of these results are doubtful; see the notes after them.", "values": {"sites": null}, "structure": {"cell": {"a": 3.065, "c": 14.905}, "sites": [["Nb", "1a", 0, 0, 0], ["Ru", "1d", 0.5, 0.5, 0.5], ["Ru", "2h", 0.5, 0.5, 0.1033], ["Ru", "2h", 0.5, 0.5, 0.3008], ["Ga", "2g", 0, 0, 0.2076], ["Ga", "2g", 0, 0, 0.4018]], "relaxed_in": "r²SCAN", "starting_structure": "a calculated one from the Alexandria database"}, "ground_state": {"method": "r²SCAN", "program": "dft", "energy_above_hull_meV_per_atom": 68, "magnetic_order": "antiferromagnetic", "kind_of_order_is_decided_in_this_method": false}, "notes_on_the_results": {"notes": ["The gradients are for atoms at rest. Vzz is the tensor's principal value of largest size, in 10²¹ V/m², and η its asymmetry. C_Q is the size of eQVzz/h, for ⁶⁹Ga, which has spin 3/2 and Q = +171 mb (Stone, IAEA, INDC(NDS)-0833, 2021). A site's number counts its element's sites in the structure's order. None is given as a value, since a gradient at Ga didn't settle.", "At Ga1, Vzz = −0.70 along c and η = 0, so ⁶⁹Ga has C_Q = 2.90 MHz and its NQR line at 1.45 MHz. A coarser mesh of k-points changes it by 7%.", "The gradient at Ga2 didn't settle, since its Vzz of about +0.15 changes by 0.06 on a coarser mesh of k-points.", "By Löwdin's projections, Ga1's p orbital along the axis of Vzz holds 0.78 electrons, and the two across it 0.73 each on average. These counts move charge from anions to cations, so they compare only between sites with like neighbours, and to about 0.03 electron. In our tests an imbalance of under 0.2 electron followed the gradient poorly.", "Vzz at other sites: Nb +4.64, Ru1 −2.14, Ru2 −4.13, Ru3 −1.78. Vzz at Ru1 is unsure, since it changes much with the k-points.", "At another element's site that isn't called unsure, a coarser mesh of k-points may change the gradient by up to a quarter, or by 0.04 × 10²¹ V/m² where it is small.", "The remaining notes are on the crystal's structure and ground state.", "The magnetic order is undecided, since the lowest states are too close to rank with confidence. Only some starts reach its moments, and DFT often gives such a metal moments that the real one lacks, so this one's may not be real."]}, "run_times": {"this_property": ["r²SCAN single point with electric field gradients, 2 runs (20 atoms, spin-polarised): 92 s (324 k-points) and 2.2 min (900 k-points) on 16 vCPUs (AMD EPYC).", "r²SCAN single point (20 atoms, 338 k-points, spin-polarised): 2.0 min on 16 vCPUs (AMD EPYC).", "Together these used 92 vCPU-minutes."]}}